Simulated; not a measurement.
{"property": "hyperfine couplings of a paramagnetic defect, as ESR and ENDOR would see them", "host": "wurtzite GaN", "formula": "GaN", "defect": "Be on a site of Ga next to Mg on a site of Ga", "symbol": "Be_Ga–Mg_Ga", "charge": -1, "spin_S": "1/2", "method": "Every coupling is calculated by DFT, and not measured, in the plane-wave PAW program VASP 6.6.1 (a patched build), with the tensors as in Szász, Hornos, Marsman and Gali (Phys. Rev. B 88, 075202). Each is under its method's name: the screened hybrid HSE06; DD-PBE0, an unscreened hybrid with a share of 1/ε∞ = 0.184 of exact exchange (with ε∞ from r²SCAN in our DFT code); the meta-GGA r²SCAN; or the GGA PBEsol. With less exact exchange a trapped carrier tends to spread further. The cell has 156 sites, on r²SCAN's lattice from our DFT code, with the Γ point alone, a cutoff of 405 eV and the PAW files Be_sv, Ga_d_GW, Mg_pv and N. The starting structure and the spin came from an earlier search over sites, shapes and spins, in r²SCAN and HSE06 in our DFT code. HSE06 relaxed it at that spin, aiming at forces under 0.05 eV/Å. Each method was then made self-consistent at that one structure and spin, from HSE06's orbitals. To show the one k-point's error, which is probably smaller in the hybrids, PBEsol was also run on a 2×2×2 Monkhorst–Pack mesh. The contact term includes VASP's perturbative term for the core's polarisation at N, which VASP finds with a GGA's potential in every method. It leaves out the frozen core's polarisation at Ga and Mg. The calculation is scalar-relativistic, with no spin–orbit coupling, and so has no g shift and no orbital term. It has no vibrations either. Nuclear spins, moments and abundances are from EasySpin's table, after Stone (IAEA INDC(NDS)-0658 and 0650).", "lab_check": "For nuclei other than transition-metal guests' own, the method passed its check against 73 measured couplings of 45 centres: HSE06's median error in a coupling's size was 7%, with 65 within 30%. DD-PBE0's was 7%, r²SCAN's 10% and PBEsol's 19%. HSE06's median error in 16 measured quadrupole couplings' sizes was 8%, and 58 of 71 centres had the point group of their source's model. Signs weren't checked, and many of the measured values were read from abstracts or from others' tables. Another 8 measured centres have no finished calculation.", "known_error": "In tests in HSE06 on a few centres, the largest coupling of the atom with the most spin changed by up to 7% in a cell twice as large (5 centres, in SiC, AlN, Si₃N₄ and HfO₂), by up to 3% with a higher cutoff and finer grids (9 centres), and by under 1% when relaxed further (10). In the first two of those tests, weaker couplings changed by up to 11% and 6%. All of those were at the Γ point. For five more centres in smaller cells of InGaZnO₄, In₂O₃ and ZnO, three of them at a mean-value point, the higher cutoff and finer grids changed none by over 4%. In narrower gaps the spin reaches further, and the errors are larger: for Se⁺ in Si, in PBEsol, 512 sites on a mesh changed the nearest Si's coupling by about 20%, and a weaker one by over a factor of two. Each PAW file was tested on a few small radicals or free ions, against all-electron X2C in PySCF in the same functional, with the coupling's operator by our own code. Each isotope below has VASP's error in a for the worst test with s-like spin, and for the worst with pure p or d spin, whose a comes from polarisation alone, where there was such a test. Those errors are percentages of the all-electron HSE06 value, and a positive one lies on the side away from zero. With p or d spin, much of r²SCAN's and PBEsol's difference from HSE06 in a is this error in the core's treatment, so b and the atoms' spins compare the functionals more fairly. The field gradients weren't tested in that way. Quadrupole couplings of B, Zn, Ga, Ge and In may be somewhat off. Searching 61 defects again, with three times the random moves, found a lower state at 7 of their 183 stable charges (4%).", "definitions": "Couplings are for H = S·A·I, with the state's whole spin S, and include the sign of the isotope's magnetic moment. The isotropic part a is the contact term. The axial part b is half of the dipolar principal value of largest size, so an axial tensor has a + 2b along its axis and a − b across it. At g = 2, 28.0 MHz splits a line by 1 mT. Vzz is the electric field gradient's principal value of largest size, and η is |Vxx − Vyy|/|Vzz|. In the methods other than HSE06, b and Vzz are from the principal values whose axes lie nearest to HSE06's. An atom's spin is the net spin, in electrons, of all the space that is nearer to it than to any other atom, so a vacancy's is shared among its neighbours. The parts by angular momentum are those within its PAW sphere, which misses much of a diffuse orbital and can take in some of a neighbour's. Places are in Å from the defect's middle. They and the axes are in the Cartesian frame of the primitive cell below. A small v is a vacancy.", "notes": ["The quadrupole coupling of Be may be somewhat too large, through its PAW file.", "In r²SCAN the a of Be is a little rough. "], "structure_in_HSE06": {"in_words": "One Be lies on a 4-fold site of Ga, with 4 N at 1.79 to 1.83 Å. One Mg lies on a 4-fold site of Ga, with 4 N at 2.01 to 2.21 Å. Those two atoms are 3.22 Å apart.", "atoms_as_element_x_y_z_spin": ["Be -0.79 -1.40 0.02 0.00", "Mg 0.79 1.40 -0.02 0.03", "N 0.68 -2.20 -0.61 0.00", "N -0.82 -1.34 1.82 0.00", "N -0.99 0.27 -0.68 0.69", "N -2.31 -2.18 -0.63 0.10", "N 2.43 0.45 -0.69 0.02", "N 0.76 1.42 2.00 0.02", "N 0.75 3.32 -0.69 0.02"]}, "spin_on_all_atoms_by_element": {"HSE06": {"Be": 0.0, "Ga": -0.01, "Mg": 0.03, "N": 0.98}, "DD-PBE0": {"Be": 0.0, "Ga": -0.01, "Mg": 0.03, "N": 0.98}, "r²SCAN": {"Be": 0.0, "Ga": -0.02, "Mg": 0.03, "N": 1.0}, "PBEsol": {"Be": 0.0, "Ga": 0.01, "Mg": 0.02, "N": 0.97}, "PBEsol on the mesh": {"Be": 0.0, "Ga": 0.01, "Mg": 0.02, "N": 0.97}}, "isotopes": {"⁹Be": {"I": "3/2", "γ/2π_MHz/T": -5.983, "Q_barn": 0.0529, "natural_abundance_percent": 100.0, "tests_on_radicals": {"with s-like spin": {"all_electron_a_in_HSE06_MHz": -180, "VASP's_error_percent": {"HSE06": 0, "r²SCAN": -8, "PBEsol": 1}}, "VASP's_error_in_b_in_HSE06_percent": -4}}, "²⁵Mg": {"I": "5/2", "γ/2π_MHz/T": -2.608, "Q_barn": 0.199, "natural_abundance_percent": 10.0, "tests_on_radicals": {"with s-like spin": {"all_electron_a_in_HSE06_MHz": -177, "VASP's_error_percent": {"HSE06": 0, "r²SCAN": -6, "PBEsol": 0}}, "VASP's_error_in_b_in_HSE06_percent": 1}}, "⁶⁹Ga": {"I": "3/2", "γ/2π_MHz/T": 10.248, "Q_barn": 0.171, "natural_abundance_percent": 60.108, "tests_on_radicals": {"with s-like spin": {"all_electron_a_in_HSE06_MHz": 1783, "VASP's_error_percent": {"HSE06": -1, "r²SCAN": -3, "PBEsol": 0}}, "with pure p spin": {"all_electron_a_in_HSE06_MHz": -310, "VASP's_error_percent": {"HSE06": 22, "r²SCAN": 31, "PBEsol": 5}}, "VASP's_error_in_b_in_HSE06_percent": -2}}, "¹⁴N": {"I": "1", "γ/2π_MHz/T": 3.078, "Q_barn": 0.02044, "natural_abundance_percent": 99.632, "tests_on_radicals": {"with s-like spin": {"all_electron_a_in_HSE06_MHz": 127, "VASP's_error_percent": {"HSE06": 2, "r²SCAN": 13, "PBEsol": 5}}, "with pure p spin": {"all_electron_a_in_HSE06_MHz": 26.2, "VASP's_error_percent": {"HSE06": 6, "r²SCAN": 67, "PBEsol": 22}}, "VASP's_error_in_b_in_HSE06_percent": 3}}}, "about_the_shells": "No symmetry was imposed on the runs. The approximate point group has those of the crystal's operations that keep the nearby atoms within 0.07 Å (0.2 Å in a flexible network, if its bonds match), and the main spins and their couplings within 15%, in HSE06 or on a mesh if one was run. Spins and tensors are averaged over it, since the supercell and its k-point often have less symmetry than the defect. Where they split like nuclei by more than that, the group found is too low. A shell is the nuclei of one element that lie about as far from the defect's middle and whose principal values match within about 5% of the largest, by symmetry or by chance. Its values are their mean, and its place, neighbours and axis are those of one of them. Only the defect's own atoms, those with the most spin and the most strongly coupled are given, and none that lies nearly as close to the defect's image in the next cell. The values are for one frozen structure, whose spin can be gathered on fewer atoms than ESR finds. A real centre that hops or tunnels between like distortions shows their average, and one on another of the host's sites may differ.", "approximate_point_group": "C1", "shells": [{"nucleus": "⁹Be", "count": 1, "role": "the defect's own", "place_Å": "-0.79 -1.40 0.02", "from_the_nearest_atom_with_the_most_spin_Å": 1.83, "neighbours": "4 N at 1.79 to 1.83 Å", "spin_on_each_atom": {"HSE06": -0.004, "DD-PBE0": -0.003, "r²SCAN": -0.004, "PBEsol": 0.001, "PBEsol on the mesh": 0.001}, "spin_in_its_sphere_in_HSE06": {"s": -0.003, "p": -0.003}, "isotropic_a_MHz": {"HSE06": 4.58, "DD-PBE0": 4.35, "r²SCAN": 4.75, "PBEsol": 2.55, "PBEsol on the mesh": 2.71}, "axial_b_MHz": {"HSE06": -0.99, "DD-PBE0": -0.9, "r²SCAN": -0.73, "PBEsol": -0.5, "PBEsol on the mesh": -0.54}, "principal_values_in_HSE06_MHz": [5.94, 5.19, 2.59], "axis_of_b_in_HSE06": "-0.12 0.91 -0.39", "quadrupole_coupling_eQVzz/h_MHz": {"HSE06": 0.42, "DD-PBE0": 0.4, "r²SCAN": 0.36, "PBEsol": 0.32, "PBEsol on the mesh": 0.32}, "η_in_HSE06": 0.37}, {"nucleus": "²⁵Mg", "count": 1, "role": "the defect's own", "place_Å": "0.79 1.40 -0.02", "from_the_nearest_atom_with_the_most_spin_Å": 2.21, "neighbours": "4 N at 2.01 to 2.21 Å", "spin_on_each_atom": {"HSE06": 0.033, "DD-PBE0": 0.03, "r²SCAN": 0.025, "PBEsol": 0.02, "PBEsol on the mesh": 0.023}, "spin_in_its_sphere_in_HSE06": {"s": -0.001, "p": 0.009, "d": 0.004}, "isotropic_a_MHz": {"HSE06": 3.46, "DD-PBE0": 4.13, "r²SCAN": 3.71, "PBEsol": 2.29, "PBEsol on the mesh": 2.87}, "axial_b_MHz": {"HSE06": -2.15, "DD-PBE0": -2.0, "r²SCAN": -1.76, "PBEsol": -1.24, "PBEsol on the mesh": -1.44}, "principal_values_in_HSE06_MHz": [5.61, 5.61, -0.85], "axis_of_b_in_HSE06": "0.82 0.48 0.32", "quadrupole_coupling_eQVzz/h_MHz": {"HSE06": 16.2, "DD-PBE0": 15.2, "r²SCAN": 13.7, "PBEsol": 10.6, "PBEsol on the mesh": 11.5}, "η_in_HSE06": 0.16}, {"nucleus": "⁶⁹Ga", "count": 1, "place_Å": "-2.43 1.41 -0.01", "from_the_nearest_atom_with_the_most_spin_Å": 1.96, "neighbours": "4 N at 1.94 to 1.96 Å", "spin_on_each_atom": {"HSE06": -0.006, "DD-PBE0": -0.006, "r²SCAN": -0.007, "PBEsol": -0.002, "PBEsol on the mesh": -0.002}, "spin_in_its_sphere_in_HSE06": {"s": -0.006, "p": -0.011, "d": 0.009}, "isotropic_a_MHz": {"HSE06": -102, "DD-PBE0": -95.9, "r²SCAN": -96.6, "PBEsol": -65.4, "PBEsol on the mesh": -70.1}, "axial_b_MHz": {"HSE06": -1.06, "DD-PBE0": -1.23, "r²SCAN": -1.53, "PBEsol": -1.71, "PBEsol on the mesh": -1.8}, "principal_values_in_HSE06_MHz": [-104, -102, -100], "axis_of_b_in_HSE06": "-0.32 0.04 0.94", "quadrupole_coupling_eQVzz/h_MHz": {"HSE06": 7.22, "DD-PBE0": 6.66, "r²SCAN": 5.73, "PBEsol": 5.51, "PBEsol on the mesh": 5.45}, "η_in_HSE06": 0.78}, {"nucleus": "⁶⁹Ga", "count": 1, "place_Å": "-0.83 0.47 -2.63", "from_the_nearest_atom_with_the_most_spin_Å": 1.97, "neighbours": "4 N at 1.93 to 1.97 Å", "spin_on_each_atom": {"HSE06": -0.006, "DD-PBE0": -0.005, "r²SCAN": -0.006, "PBEsol": -0.001, "PBEsol on the mesh": -0.001}, "spin_in_its_sphere_in_HSE06": {"s": -0.005, "p": -0.011, "d": 0.009}, "isotropic_a_MHz": {"HSE06": -97.0, "DD-PBE0": -91.9, "r²SCAN": -94.1, "PBEsol": -63.6, "PBEsol on the mesh": -67.3}, "axial_b_MHz": {"HSE06": 2.17, "DD-PBE0": 2.13, "r²SCAN": 1.96, "PBEsol": 2.12, "PBEsol on the mesh": 2.2}, "principal_values_in_HSE06_MHz": [-101, -97.6, -92.7], "axis_of_b_in_HSE06": "0.70 0.40 -0.60", "quadrupole_coupling_eQVzz/h_MHz": {"HSE06": 8.59, "DD-PBE0": 7.6, "r²SCAN": 5.86, "PBEsol": 4.94, "PBEsol on the mesh": 5.05}, "η_in_HSE06": 0.64}, {"nucleus": "¹⁴N", "count": 1, "role": "the one with the most spin in HSE06", "place_Å": "-0.99 0.27 -0.68", "neighbours": "1 Be at 1.83 Å, 2 Ga at 1.96 to 1.97 Å and 1 Mg at 2.21 Å", "spin_on_each_atom": {"HSE06": 0.693, "DD-PBE0": 0.642, "r²SCAN": 0.56, "PBEsol": 0.398, "PBEsol on the mesh": 0.437}, "spin_in_its_sphere_in_HSE06": {"s": 0.017, "p": 0.456}, "isotropic_a_MHz": {"HSE06": 22.2, "DD-PBE0": 19.6, "r²SCAN": 35.8, "PBEsol": 11.5, "PBEsol on the mesh": 12.6}, "core's_part_of_a_in_HSE06_MHz": -32.8, "axial_b_MHz": {"HSE06": 32.3, "DD-PBE0": 30.2, "r²SCAN": 26.6, "PBEsol": 18.3, "PBEsol on the mesh": 20.0}, "principal_values_in_HSE06_MHz": [86.8, -10.3, -9.89], "axis_of_b_in_HSE06": "0.77 0.58 0.26", "quadrupole_coupling_eQVzz/h_MHz": {"HSE06": 4.38, "DD-PBE0": 3.93, "r²SCAN": 3.12, "PBEsol": 1.65, "PBEsol on the mesh": 1.99}, "η_in_HSE06": 0.27}, {"nucleus": "¹⁴N", "count": 1, "place_Å": "-2.31 -2.18 -0.63", "from_the_nearest_atom_with_the_most_spin_Å": 2.79, "neighbours": "1 Be at 1.83 Å and 3 Ga at 1.94 to 1.96 Å", "spin_on_each_atom": {"HSE06": 0.105, "DD-PBE0": 0.114, "r²SCAN": 0.117, "PBEsol": 0.109, "PBEsol on the mesh": 0.114}, "spin_in_its_sphere_in_HSE06": {"s": 0.006, "p": 0.076}, "isotropic_a_MHz": {"HSE06": 13.6, "DD-PBE0": 13.0, "r²SCAN": 15.5, "PBEsol": 10.1, "PBEsol on the mesh": 10.6}, "core's_part_of_a_in_HSE06_MHz": -5.43, "axial_b_MHz": {"HSE06": 5.52, "DD-PBE0": 5.98, "r²SCAN": 6.11, "PBEsol": 5.44, "PBEsol on the mesh": 5.63}, "principal_values_in_HSE06_MHz": [24.6, 8.11, 8.04], "axis_of_b_in_HSE06": "0.54 0.84 0.03", "quadrupole_coupling_eQVzz/h_MHz": {"HSE06": -0.65, "DD-PBE0": -0.65, "r²SCAN": -0.63, "PBEsol": -0.54, "PBEsol on the mesh": -0.56}, "η_in_HSE06": 0.98}, {"nucleus": "⁶⁹Ga", "count": 1, "place_Å": "-3.95 -1.33 -0.02", "from_the_nearest_atom_with_the_most_spin_Å": 3.43, "neighbours": "4 N at 1.94 to 1.96 Å", "spin_on_each_atom": {"HSE06": -0.003, "DD-PBE0": -0.002, "r²SCAN": -0.003, "PBEsol": -0.001, "PBEsol on the mesh": -0.001}, "spin_in_its_sphere_in_HSE06": {"s": -0.001, "p": -0.002, "d": 0.001}, "isotropic_a_MHz": {"HSE06": -20.0, "DD-PBE0": -21.7, "r²SCAN": -27.8, "PBEsol": -23.3, "PBEsol on the mesh": -24.0}, "axial_b_MHz": {"HSE06": 0.58, "DD-PBE0": 0.58, "r²SCAN": 0.68, "PBEsol": 0.66, "PBEsol on the mesh": 0.64}, "principal_values_in_HSE06_MHz": [-20.9, -20.3, -18.9], "axis_of_b_in_HSE06": "0.77 0.61 -0.17", "quadrupole_coupling_eQVzz/h_MHz": {"HSE06": -8.82, "DD-PBE0": -8.59, "r²SCAN": -8.61, "PBEsol": -8.65, "PBEsol on the mesh": -8.44}, "η_in_HSE06": 0.52}, {"nucleus": "⁶⁹Ga", "count": 1, "place_Å": "-2.39 -2.24 -2.57", "from_the_nearest_atom_with_the_most_spin_Å": 3.44, "neighbours": "4 N at 1.94 to 1.96 Å", "spin_on_each_atom": {"HSE06": -0.002, "DD-PBE0": -0.002, "r²SCAN": -0.003, "PBEsol": -0.001, "PBEsol on the mesh": -0.001}, "spin_in_its_sphere_in_HSE06": {"s": -0.001, "p": -0.002, "d": 0.001}, "isotropic_a_MHz": {"HSE06": -16.1, "DD-PBE0": -17.9, "r²SCAN": -23.4, "PBEsol": -20.3, "PBEsol on the mesh": -20.1}, "axial_b_MHz": {"HSE06": 0.5, "DD-PBE0": 0.48, "r²SCAN": 0.56, "PBEsol": 0.48, "PBEsol on the mesh": 0.51}, "principal_values_in_HSE06_MHz": [-16.9, -16.4, -15.1], "axis_of_b_in_HSE06": "0.55 0.78 0.30", "quadrupole_coupling_eQVzz/h_MHz": {"HSE06": -6.11, "DD-PBE0": -5.94, "r²SCAN": -5.98, "PBEsol": -6.29, "PBEsol on the mesh": -6.0}, "η_in_HSE06": 0.92}], "agreement_between_methods": {"about": "Each is against HSE06. The overlap is 1 − Σ|s − s′|/Σ(|s| + |s′|) over all atoms, and is 1 where their spins are the same. The counts and the mean are over the shells above that have a principal value of 5 MHz or more in HSE06, and the mean is of the changes' sizes, in the principal value whose axis lies nearest to that of HSE06's largest.", "DD-PBE0": {"overlap_of_the_atoms'_spins": 0.95, "shells_with_the_same_sign_of_a": "8 of 8", "same_strongest_shell": true, "mean_change_in_the_largest_principal_value_percent": 7}, "r²SCAN": {"overlap_of_the_atoms'_spins": 0.86, "shells_with_the_same_sign_of_a": "8 of 8", "same_strongest_shell": true, "mean_change_in_the_largest_principal_value_percent": 14}, "PBEsol": {"overlap_of_the_atoms'_spins": 0.7, "shells_with_the_same_sign_of_a": "8 of 8", "same_strongest_shell": true, "mean_change_in_the_largest_principal_value_percent": 31}}, "host_crystal": {"space_group": "P6_3mc", "primitive_cell_Å": ["3.1839 0.0000 0.0000", "-1.5920 2.7574 0.0000", "0.0000 0.0000 5.1846"], "supercell_matrix": [[3, -1, 1], [-2, -3, 2], [1, -2, -2]], "nearest_image_Å": 12.6}, "run_times": ["a rough start in PBEsol or PBEsol+U, an HSE06 relaxation, and the couplings in HSE06 and then in the three other methods, and in PBEsol on a mesh, in VASP (156 atoms): 15,876 s on 32 vCPUs (AMD EPYC)."]}